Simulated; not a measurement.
{"formula": "Pd8SnSi2", "space_group": "C2/m", "property": "orbital make-up of the electronic states", "method": {"name": "r²SCAN, with Löwdin's projections of the states", "program": "our DFT code", "known_error": "In our tests on 61 crystals, our DFT code and VASP agreed within 0.05 eV on a centre and 1 point on a share nine times in ten, but another choice of orbitals often changes a share by 10 to 60% of itself, and typically moves a centre by 0.1 eV, or by 0.3 for an early metal's d and 0.7 for a metal's p."}, "notes": ["Our DFT code projects the states on free atoms' orbitals, made orthogonal by Löwdin's method, and our own script averages over energy, so counts and shares are approximate.", "A shell's centre is the mean energy of the middle 80% of its filled states, over all its element's atoms, and its marks are the means around their 10% and 90% points. Its count includes its share of the bonds, so a formally empty shell has one too.", "Energies are from the Fermi level, and states are counted down to −12 eV, or −17 for Sn 5s, Sn 5p and Si 3p. A shell may have gaps between its marks, so its centre is a mean and needn't be a level. Weight in a distant band can pull a mark far out, and the centre too.", "Densities of states are of both spins, and are converged to about 5%, except beside narrow peaks and in dips. Those at the Fermi level are averaged over about 0.1 eV, so beside a steep edge they take in its tail.", "The rest of the states lies in shells that aren't named, such as most elements' outer s, or in no orbital, as between the atoms. Most metals' empty p shells aren't projected on, so their neighbours' counts and shares take in part of that weight.", "These states are calculated without spin–orbit coupling, which would split Sn 5p."], "structure": {"cell": {"a": 14.762, "b": 3.893, "c": 6.228, "beta": 110.69}, "sites": [["Pd", "4i", 0.096, 0, 0.4777], ["Pd", "4i", 0.1777, 0, 0.9548], ["Pd", "4i", 0.3025, 0, 0.6889], ["Pd", "4i", 0.4636, 0, 0.2511], ["Sn", "2a", 0, 0, 0], ["Si", "4i", 0.3113, 0, 0.3101]], "relaxed_in": "r²SCAN", "starting_structure": "a calculated one from the Alexandria database"}, "values": {"filled_shells": {"Pd 4d": {"electrons_per_atom": 9.3, "centre_eV": -3.18, "lower_mark_eV": -5.3, "upper_mark_eV": -1.4}, "Sn 5s": {"electrons_per_atom": 1.4, "centre_eV": -7.98, "lower_mark_eV": -9.1, "upper_mark_eV": -2.1}, "Sn 5p": {"electrons_per_atom": 2.6, "centre_eV": -3.6, "lower_mark_eV": -5.8, "upper_mark_eV": -0.6}, "Si 3p": {"electrons_per_atom": 2.6, "centre_eV": -4.69, "lower_mark_eV": -6.3, "upper_mark_eV": -1.0}}, "states_at_the_fermi_level_per_eV_per_atom": 0.35, "mean_states_per_eV_per_atom_in_ranges_from_the_fermi_level": {"−1.5 to 0 eV": 0.72, "−0.3 to 0 eV": 0.39, "0 to 0.3 eV": 0.35, "0 to 1.5 eV": 0.27}, "shares_at_the_fermi_level_percent": {"Pd 4d": 50, "Si 3p": 19, "Sn 5p": 11, "Sn 5s": 2, "the rest": 19}, "states_at_the_fermi_level_per_eV_per_atom_of_its_element": {"Pd 4d": 0.24, "Sn 5s": 0.073, "Sn 5p": 0.42, "Si 3p": 0.36}}, "ground_state": {"method": "r²SCAN", "program": "our DFT code", "energy_above_hull_meV_per_atom": 39, "magnetic_order": "none"}, "notes_on_the_results": {"notes": ["Within 1.5 eV of the Fermi level the density of states, per eV and atom and averaged over about 0.1 eV, is highest (1.66) at −1.40 eV. Within 1.5 eV of the Fermi level it is lowest (0.23) at +1.25 eV."]}, "run_times": {"this_property": ["Our DFT code, r²SCAN single point with density of states (11 atoms, 600 k-points, 3,564-point k-mesh for the density of states): 71 s on 16 vCPUs (AMD EPYC)."]}}